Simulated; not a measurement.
{"film": "amorphous In–Nb oxide (In:Nb = 5:1)", "defect": "one H in an oxygen vacancy", "series": "Single H atoms in oxygen vacancies in amorphous In–Nb oxide (In:Nb = 5:1), from site to site", "method": "Plane-wave PAW DFT in our DFT code, at the one k-point (¼, ¼, ¼) and at the film's own fixed lattice. r²SCAN found the structures, with the middle of a smooth cutoff at 330 eV in the searches and then at 540 eV. HSE06, DD-PBE0 and HISS are single points at those structures, at 510 eV. DD-PBE0 has 1/ε∞ = 0.242 of exact exchange, by the film's calculated ε∞, and HISS is a double range-separated hybrid. An even number of electrons was relaxed without spin, and then tested for a lower magnetic state in r²SCAN, but in the hybrids' single points only at saddles with a narrow gap, and where Nb has about a fifth or more of r²SCAN's highest filled level. \"HSE06, relaxed\" is no single point, but has each structure converged again in HSE06. At each charge DFT relaxed starting structures about the site, and for a full shell that stayed there a learned potential proposed more. The lowest form at the site was taken, which needn't be the lowest in the cell. Where hops were searched, it then settled, step by step, into any lower minimum that it reaches with its electrons kept, either over less than 0.2 eV or, if that minimum is no hop away, by a way no higher than its lowest hop. Values are for the settled form unless they say otherwise. No search was made for single electrons on one or two Nb ions, which r²SCAN may not hold. Only forms with the H on metal were searched, and a hydroxyl beside trapped electrons may lie lower, as one did by 1.1 eV in r²SCAN in a cell of amorphous SnO₂. Further electrons count as the defect's if a metal within 4.2 Å of the H has a good share of them, so their trap may be a new bond beside it. Some starts at −1 moved metals, an O or the H by 1 to 3 Å to make room for one, and how fast such a form arises is unknown. The learned potential followed up only the first round of those starts, and only where that gave a new or lower form. A formation energy has the Fermi level at the conduction edge, counts O from ½O₂ and H from ½H₂ at rest, and has Kumagai and Oba's correction for a charge's images. A level (q/q′) is the Fermi level at which those charges tie. Levels are counted from the same method's conduction edge in the perfect cell, with its atoms at rest, so a negative one is in the gap and a positive one in the band. That edge is at Γ, from a 2×2×2 mesh. Electrons that spread over more than a quarter of the atoms are the band's, and give no value. Atoms' shares and charges, lengths and harmonic wavenumbers are r²SCAN's. A free energy adds the ideal gas and three modes for each atom that comes or goes, and no other change in the film's vibrations or edges. To see whether the glass itself had relaxed, each full shell's form was undone, with any missing O put back in the best of up to 25 holes. A form one hop away wasn't, and may include such a gain. It's the end of one of the lowest few hops, and others may end lower. A metal counts as bonded to O and to H within 2.65 and 2.45 Å for In and 2.65 and 2.35 Å for Nb. A bond to O is broken or made if it passes that by 0.15 Å on both sides. Coordinates are in Å from the O, the vacant site, the H or the middle of two H.", "film's_making": "The film is modelled by 6 cubic and periodic cells of 160 atoms, with no surface and no hydrogen of their own. They're fully oxidised (In at +3, Nb at +5), so no cation dopes them, and they have no carriers. A learned potential cooled each from a melt, at 30 K/ps from 1,900 to 700 K, at no pressure. Its cations began mixed at random, and cells so small can't show whether they would separate. r²SCAN relaxed the cells to zero pressure, though a cube keeps a shear stress, mostly of 1 to 2 GPa, and aged them: it put a vacancy (neutral, and +2) or a proton at each O, or a hydride beside each metal atom, relaxed, undid that and relaxed again, and kept forms that were over 0.04 eV lower with no O–O or metal–metal bond. A wider search can still find lower ones. A sputtered or ALD film isn't made so, and its structure may differ.", "known_errors": "A random sample of defects was repeated, across some tens of amorphous oxides of In or Sn with various other cations. At the same structures, 34 r²SCAN levels differed in VASP by 0.03 eV, and 70 formation energies by 0.05 (root mean squares; 2 and 4% of the gap). From each method's conduction edge, 136 levels lay on average 0.53 eV higher in r²SCAN than in the RPA with G₀W₀'s edge, and 0.38 higher in HSE06 (20 and 14% of G₀W₀'s gap). DD-PBE0's and HISS's differed from the RPA's by 2 and 4% of it (root mean squares), though their gaps are 19 and 23% wider. None of those was a one-electron level, or that of a hydroxyl's own search. The following tests are of the same methods in amorphous In–Ga–Zn oxides, and not in this film. At 34 sites r²SCAN's search was repeated with twice the effort and another seed. Of their 60 forms, 49 kept their energy within 0.05 eV. Seven came out lower, by up to 0.4 eV (about 30% of r²SCAN's gap), and four higher, by up to 0.75. Forms in five compositions were relaxed again in cells eight times as large, in r²SCAN at the lower cutoff and with no new search. Some bare vacancies then gave their electrons to the band, and fell by 0.4 to 1.5 eV (30% of r²SCAN's gap or more), so the small cell can hold forms that a film wouldn't. They were all three neutral ones whose filled level lay within 0.3 eV of the conduction edge, three of 13 from there to 0.7, and seven of nine at +1 within 0.6, but none of 13 deeper forms. With electrons kept at the defect, 39 levels moved by 0.05 eV (root mean square; 4% of that gap), and 81 formation energies by 0.06, but 20 others, in which more than five atoms move over 0.5 Å, by 0.18 (15%). Those tests were made before starts that rearrange the film were added at −1. With about twice the starts, that form's energy then stayed within 0.05 eV at 11 of 16 sites, fell at two, by up to 0.7 eV (about half of r²SCAN's gap), and rose at three, by up to 0.5. In cells eight times as large, 20 forms with two electrons trapped beside one H were relaxed again too. Five of the nine whose filled level lay over r²SCAN's conduction edge or within 0.3 eV of it gave them to the band, but none of 11 deeper ones. With their electrons kept, their levels moved by 0.05 eV (root mean square; 3% of r²SCAN's gap).", "lab_check": "Nothing that this method gives for defects in this film has been checked against measurements. Against six measured amorphous oxides with Sn or Mg, HSE06's gaps were on average 31% too narrow, and HISS's and DD-PBE0's 12 and 15% off (root mean squares). What follows is of the same method in oxides of In, Ga and Zn alone. We found no measured thermodynamic level or formation energy of this defect in an amorphous film, so those and their trends with composition are unchecked. In crystalline ZnO, r²SCAN makes H on an O site a shallow donor, as is observed. Five of hydrogen's harmonic wavenumbers in crystalline ZnO and In₂O₃ were 5.3% from measured ones in r²SCAN (root mean square, with the stretches' anharmonicity taken out), which just misses our bar of 5%. This defect's two were 8% low and 5% high. HSE06's gap of amorphous InGaZnO₄ is 21% under measured ones, and DD-PBE0's and HISS's are 8 to 9% over.", "cell": {"atoms": "In50 Nb10 O100", "side_Å": 13.0, "film's_density_g/cm³": 6.45}, "site": "cell 3, site 82 (InNb), an O that was chosen at random, apart from its cell's others", "that_O_in_the_perfect_film": {"its_metals_(and_how_many_O_each_has)": "Nb at 1.79 Å (6 O), In at 2.16 Å (6 O)", "Bader_charge_e": -1.11, "electron's_potential_energy_over_the_mean_at_O_eV": -0.28, "atoms_within_3.5_Å_xyz": "O 0.00 0.00 0.00; Nb 1.09 -1.22 0.71; In -0.43 0.48 -2.06; O -2.13 -0.76 -1.56; O 1.67 -2.19 -0.84; O 0.90 2.67 -0.73; O 2.90 -0.19 0.29; O -0.19 -2.51 1.57; O 1.88 0.17 -2.39; O 1.90 -0.40 2.41; O -2.18 1.73 -1.45"}, "cell's_gap_eV": {"r²SCAN": 1.59, "HSE06": 2.57, "DD-PBE0": 3.21, "HISS": 3.47, "HSE06, relaxed": 2.66}, "calculated_static_permittivity_in_the_correction": 19.2, "charges": [{"charge": "+1", "starting_structures": "23, of which 1 went to another place or bonding", "hydrogen_is": "H on metal", "hydrogen": [{"nearest_O_Å": 2.574, "its_metals": "In at 1.84 Å (5 O), In at 2.10 Å (5 O)", "Bader_charge_e": -0.43}], "has_settled_at_another_O_site": {"its_metals_(and_how_many_O_each_has)": "In at 2.01 Å (4 O), Nb at 2.05 Å (5 O), In at 2.17 Å (6 O)", "Bader_charge_e": -1.25, "electron's_potential_energy_over_the_mean_at_O_eV": 0.21}, "from_the_chosen_site_Å": 2.57, "film's_change": {"furthest_move": "O by 2.02 Å", "move_over_0.5_Å": "3 O", "bonds_broken": "1 Nb–O", "bonds_made": "4 In–O and 1 Nb–O"}, "atoms_within_3.5_Å_xyz": "H 0.00 0.00 0.00; In 1.21 1.25 -0.60; In -0.40 0.47 2.01; O 1.46 1.38 1.61; O -0.91 2.53 -0.85; O 0.75 0.63 -2.68; O 0.05 -1.57 2.50; O 1.70 -2.37 0.62; O -2.33 -0.32 1.84; O -0.96 2.56 2.00", "H's_wavenumbers_cm⁻¹": [1392, 936, 586], "formation_energy_eV": {"r²SCAN": 2.58, "HSE06": 2.74, "DD-PBE0": 3.03, "HISS": 3.45, "HSE06, relaxed": 2.75}, "of_which_the_images'_correction_in_r²SCAN_eV": 0.09, "formation_energy_at_the_chosen_site,_before_it_settles_eV": {"r²SCAN": 3.88, "HSE06": 3.91, "DD-PBE0": 4.21, "HISS": 4.5, "HSE06, relaxed": 3.93}, "to_add_for_a_free_energy_eV": {"for its O, against 0.2 bar of O₂": {"100 °C": -0.38}, "for its H, against 0.05 bar of H₂": {"100 °C": 0.3}, "note": "Those two gases can't be in equilibrium together. In H₂, water sets a far lower potential for O, which wasn't calculated."}}, {"charge": "0", "starting_structures": "11, of which 7 gave electrons to the conduction band", "hydrogen_is": "H on metal", "hydrogen": [{"nearest_O_Å": 2.17, "its_metals": "In at 1.77 Å (4 O), Nb at 1.96 Å (6 O)", "Bader_charge_e": -0.4}], "trapped_electrons": {"of_the_highest_filled_level": "In with 4 O has 29% (and gains 0.39 e)"}, "from_the_chosen_site_Å": 0.63, "film's_change": {"furthest_move": "O by 3.06 Å", "move_over_0.5_Å": "3 O", "bonds_broken": "2 In–O and 1 Nb–O", "bonds_made": "1 In–O and 1 Nb–O"}, "trapped_electrons'_Kohn–Sham_level_eV": {"r²SCAN": -0.16, "HSE06": -0.54, "DD-PBE0": -1.14, "HISS": -0.94, "HSE06, relaxed": -0.66}, "formation_energy_eV": {"r²SCAN": 4.83, "HSE06": 4.83, "DD-PBE0": 4.84, "HISS": 5.4, "HSE06, relaxed": 4.81}}, {"charge": "−1", "starting_structures": "77, of which 31 gave electrons to the conduction band and 7 trapped their charge elsewhere in the film", "hydrogen_is": "H on metal", "hydrogen": [{"nearest_O_Å": 2.706, "its_metals": "In at 1.92 Å (5 O), Nb at 1.97 Å (5 O)", "Bader_charge_e": -0.52}], "trapped_electrons": {"of_the_highest_filled_level": "In with 3 O has 38% (and gains 0.94 e), In with 4 O has 7% (and gains 0.12 e)", "closest_of_those_metals": "In–In at 3.23 Å, against 3.67 in the perfect film"}, "from_the_chosen_site_Å": 0.24, "film's_change": {"furthest_move": "O by 1.86 Å", "move_over_0.5_Å": "3 O and 1 In", "bonds_broken": "3 In–O", "bonds_made": "5 In–O"}, "atoms_within_3.5_Å_xyz": "H 0.00 0.00 0.00; In -0.41 0.38 -1.84; Nb 1.16 -1.24 1.00; O 1.55 -2.15 -0.55; O -2.25 -0.79 -1.37; O 0.99 2.62 -0.43; O -2.11 1.73 -1.08; O 2.91 -0.15 0.47; O -0.14 -2.28 1.89; O 2.04 0.19 -2.16; O 1.97 -0.31 2.61", "H's_wavenumbers_cm⁻¹": [1483, 808, 601], "trapped_electrons'_Kohn–Sham_level_eV": {"r²SCAN": -0.81, "HSE06": -1.3, "DD-PBE0": -1.92, "HISS": -1.71, "HSE06, relaxed": -1.33}, "formation_energy_eV": {"r²SCAN": 4.73, "HSE06": 4.5, "DD-PBE0": 4.21, "HISS": 4.63, "HSE06, relaxed": 4.48}, "of_which_the_images'_correction_in_r²SCAN_eV": 0.02, "to_add_for_a_free_energy_eV": {"for its O, against 0.2 bar of O₂": {"100 °C": -0.38}, "for its H, against 0.05 bar of H₂": {"100 °C": 0.29}, "note": "Those two gases can't be in equilibrium together. In H₂, water sets a far lower potential for O, which wasn't calculated."}}], "level_(+1/−1)_from_the_conduction_edge_eV": {"r²SCAN": 1.07, "HSE06": 0.88, "DD-PBE0": 0.59, "HISS": 0.59, "HSE06, relaxed": 0.86}, "stable_charge_at_the_conduction_edge,_before_any_hop": {"r²SCAN": "+1", "HSE06": "+1", "DD-PBE0": "+1", "HISS": "+1", "HSE06, relaxed": "+1"}, "those_methods_agree_on_it": true, "notes": ["At charge +1, it settled outside the places or the bonding that were searched, and the values are for where it went.", "At charge 0, in r²SCAN and HSE06, the highest filled level lies over the conduction edge or within 0.6 eV of it, so in a larger cell the band may take its electrons.", "At charge −1, a start whose charge was trapped further off, and so doesn't count as this defect's, lay 0.3 eV lower in the search."], "note_on_the_runs": "A run of rough relaxations has up to four, with the time of all and the steps of the longest.", "run_times": ["rough r²SCAN relaxations of a search, in our DFT code, 59 runs (160 atoms): 78 to 3,117 s each on 4 vCPUs (AMD EPYC, AMD EPYC 9755, Intel Xeon).", "relaxations with a learned potential, and not DFT, 2 runs (160 atoms): 7 to 8 s each on one shared H100.", "r²SCAN relaxation and single point, in our DFT code, 6 runs (160 atoms): 201 to 502 s each on 8 vCPUs (AMD EPYC, AMD EPYC 9755, Intel Xeon).", "single points in HSE06, DD-PBE0, HISS, with the search for lower states, in our DFT code, 4 runs (160 atoms): 722 to 2,192 s each on 16 vCPUs (AMD EPYC).", "HSE06 relaxation and single point, in our DFT code, 4 runs (160 atoms): 479 to 1,688 s each on 16 vCPUs (AMD EPYC).", "r²SCAN force constants by finite differences, in our DFT code, 3 runs (160 atoms): 191 to 390 s each on 8 vCPUs (AMD EPYC, AMD EPYC 9755, Intel Xeon).", "single points in HSE06, DD-PBE0, HISS, with the search for lower states, in our DFT code, 2 runs (160 atoms): 48 to 67 s each on one H100.", "HSE06 relaxation and single point, in our DFT code, 2 runs (160 atoms): 25 to 27 s each on one H100.", "the molecule O₂ in each method, in our DFT code (2 atoms): 290 s on 8 vCPUs (AMD EPYC).", "the molecule H₂ in each method, in our DFT code (2 atoms): 97 s on 8 vCPUs (AMD EPYC).", "single points in r²SCAN, HSE06, DD-PBE0, HISS, with the search for lower states, in our DFT code (160 atoms): 131 s on one H100.", "single points in HSE06, with the search for lower states, in our DFT code (160 atoms): 38 s on one H100."]}